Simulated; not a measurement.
{"formula": "TiVMoGa", "space_group": "F-43m", "property": "magnetic ground state among collinear orders", "method": {"name": "r²SCAN", "program": "dft", "known_error": "On metals of V to Ni other than oxides and halides in our tests, it told rightly whether a magnet has a net moment or is an antiferromagnet in 82 of 96, made strong magnets' net moments 14% too large on average, and gave moments to 13 of 22 that have no magnetic order. Its competing phases and elements may have used any of our builds. Put on one zero, their energies agreed within 0.13 meV per atom in nine of ten, but about one magnetic run in fifty ended in another state."}, "notes": ["The moments are spins alone, and a site's is that within a sphere whose radius is about 0.4 of its atom's shortest bond.", "Moments that are too large can reverse the polarisation's sign, as they do in iron.", "In our tests r²SCAN made most magnetic metals' net moments too large, a few by over half. A weak moment can be several times too large, and even a large one may not be real."], "caution": "Some of these results are doubtful; see the notes after them.", "values": {"magnetic_order": "ferrimagnetic", "kind_of_order_is_decided_in_this_method": true, "net_moment_μB_per_formula_unit": 0.22, "magnetisation_T": 0.044, "site_moments_μB": {"Ti": -0.54, "V": 1.17, "Mo": -0.31}, "spin_polarisation_at_fermi_level_percent": -12, "list_of_orders": [{"order": "the ground state's order (spins opposed in all of the Ti–V pairs at 3.10 Å)", "energy_meV_per_magnetic_atom": 0}, {"order": "no moments", "energy_meV_per_magnetic_atom": 43}]}, "structure": {"cell": {"a": 6.194}, "sites": [["Ti", "4a", 0, 0, 0], ["V", "4b", 0.5, 0.5, 0.5], ["Mo", "4c", 0.25, 0.25, 0.25], ["Ga", "4d", 0.75, 0.75, 0.75]], "relaxed_in": "r²SCAN", "starting_structure": "a calculated one from the Alexandria database"}, "ground_state": {"method": "r²SCAN", "program": "dft", "energy_above_hull_meV_per_atom": 62}, "notes_on_the_results": {"notes": ["By their coarse meshes of k-points, the list's energies can be several meV off.", "The polarisation is averaged over about 0.1 eV, and is negative since it favours the minority spin.", "This is the lowest state found from eight collinear starts. The list's distances and energies, per V, are from rougher runs with fewer k-points, on the structure relaxed from parallel spins. Some spins of a parallel start turned over by themselves, so there is no relaxed parallel state to compare with."]}}